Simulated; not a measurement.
{"formula": "CsLiSrBr4", "space_group": "P2_1/m", "property": "refractive index and optical absorption", "method": {"name": "r²SCAN+rVV10 by independent particles, moved to HSE06's gap, without excitons, local fields, phonons or spin–orbit coupling", "program": "dft", "known_error": "In our tests on 54 crystals with direct gaps over 1.2 eV, it missed the refractive index measured below the gap by 3% on average, while Abbe numbers were about a quarter too high, and absorption near the edge was often only half the measured."}, "notes": ["The onsets rest on HSE06's gap, which is too narrow in such halides, and leave out excitons, which lower a real edge and so take back part of that error. In our tests on five, that gap lay from 1.5 eV under the measured edge of absorption to 0.3 above it.", "The remaining notes are on the crystal's structure and ground state.", "The gap of a halide in r²SCAN+rVV10 is typically 25 to 35% too narrow, by our tests."], "caution": "Some of these results are doubtful; see the notes after them.", "values": {"refractive_index_at_long_wavelengths": 1.74, "electronic_permittivity": 3.01, "refractive_index_at_589_nm": 1.76, "refractive_index_at_589_nm_by_polarisation": {"along b": 1.76, "perpendicular to the bc plane": 1.76, "along c": 1.78}, "birefringence_at_long_wavelengths": 0.022, "birefringence_at_589_nm": 0.022, "abbe_number": 37, "onset_of_direct_absorption_at_1_per_μm_eV": 5.67, "onset_above_band_gap_eV": 0.23, "onset_of_direct_absorption_at_10_per_μm_eV": 6.45, "direct_absorption_at_589_nm_per_μm": 0, "efficiency_of_an_ideal_solar_cell_0.5_μm_thick_by_direct_absorption_percent": 0.0}, "structure": {"cell": {"a": 6.969, "b": 7.304, "c": 9.746, "beta": 110.77}, "sites": [["Cs", "2e", 0.2485, 0.25, 0.4399], ["Li", "2e", 0.7124, 0.25, 0.816], ["Sr", "2e", 0.2728, 0.25, 0.948], ["Br", "2e", 0.9052, 0.25, 0.6503], ["Br", "2e", 0.9334, 0.25, 0.0738], ["Br", "4f", 0.4719, 0.5072, 0.785]], "relaxed_in": "r²SCAN+rVV10", "starting_structure": "a calculated one from the Alexandria database"}, "ground_state": {"method": "r²SCAN+rVV10", "program": "dft", "energy_above_hull_meV_per_atom": 25, "magnetic_order": "none"}, "notes_on_the_results": {"notes": ["Every transition is moved up by 0.56 eV, which makes the least direct gap 5.43 eV, as in HSE06. That is also its band gap.", "The transition across r²SCAN+rVV10's least direct gap, at Γ, is allowed: its Kane energy 2|p|²/m is 1.72 eV, as a mean over polarisations.", "Some polarisation reaches 1 per μm at 5.46 eV, and at 5.92 eV all of them do, a spread of 0.46 eV. The first polarisation lies along b and the last at 8° from c, 90° apart.", "Up to 12 eV, the mean ε₂, smoothed by 0.1 eV, has a peak of 4.9 at 7.8 eV.", "Spin–orbit coupling, which is left out, narrows the band gap by 0.08 eV, and may move the onsets by as much."]}, "run_times": {"this_property": ["HSE06 single point with band energies (14 atoms, 12 k-points, bands at 7 k-points): 18 s on 16 vCPUs (Intel Xeon).", "r²SCAN+rVV10 single point with independent-particle optics (14 atoms, 36 k-points, 140 bands, k·p interpolation between the k-points): 2.0 min on 4 vCPUs (Intel Xeon).", "r²SCAN+rVV10 single point with independent-particle optics (14 atoms, 36 k-points, 1 k-point for the optics, 54 empty bands): 46 s on 4 vCPUs (Intel Xeon).", "Together these used 16 vCPU-minutes."]}}